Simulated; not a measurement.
{"formula": "MgTi4S8", "space_group": "R-3m", "property": "orbital make-up of the electronic states", "method": {"name": "r²SCAN, with Löwdin's projections of the states", "program": "our DFT code", "known_error": "In our tests on 61 crystals, our DFT code and VASP agreed within 0.05 eV on a centre and 1 point on a share nine times in ten, but another choice of orbitals often changes a share by 10 to 60% of itself, and typically moves a centre by 0.1 eV, or by 0.3 for an early metal's d and 0.7 for a metal's p."}, "notes": ["Our DFT code projects the states on free atoms' orbitals, made orthogonal by Löwdin's method, and our own script averages over energy, so counts and shares are approximate.", "A shell's centre is the mean energy of the middle 80% of its filled states, over all its element's atoms, and its marks are the means around their 10% and 90% points. Its count includes its share of the bonds, so a formally empty shell has one too.", "Energies are from the Fermi level, and states are counted down to −17 eV. A shell may have gaps between its marks, so its centre is a mean and needn't be a level. Weight in a distant band can pull a mark far out, and the centre too.", "Densities of states are of both spins, and are converged to about 5%, except beside narrow peaks and in dips. Those at the Fermi level are averaged over about 0.1 eV, so beside a steep edge they take in its tail.", "The rest of the states lies in shells that aren't named, such as most elements' outer s, or in no orbital, as between the atoms. Most metals' empty p shells aren't projected on, so their neighbours' counts and shares take in part of that weight.", "The remaining notes are on the crystal's structure and ground state.", "Without a U, r²SCAN can turn an insulating sulfide or selenide with moments into a metal, as r²SCAN did GaV₄S₈ in our tests, though most such metals had no gap in HSE06 either.", "r²SCAN can give a metal moments that are too large, or that the real one lacks, and can choose the wrong order."], "structure": {"cell": {"a": 7.049, "c": 17.155}, "sites": [["Mg", "3a", 0, 0, 0], ["Ti", "3b", 0, 0, 0.5], ["Ti", "9e", 0.5, 0, 0], ["S", "6c", 0, 0, 0.255], ["S", "18h", 0.1621, 0.8379, 0.5839]], "relaxed_in": "r²SCAN", "starting_structure": "a calculated one from the Alexandria database"}, "values": {"filled_shells": {"Ti 3d": {"electrons_per_atom": 2.6, "centre_eV": -3.53, "lower_mark_eV": null, "upper_mark_eV": -0.5}, "S 3p": {"electrons_per_atom": 4.7, "centre_eV": -3.78, "lower_mark_eV": -5.5, "upper_mark_eV": -2.0}}, "states_at_the_fermi_level_per_eV_per_atom": 0.4, "mean_states_per_eV_per_atom_in_ranges_from_the_fermi_level": {"−1.5 to 0 eV": 0.16, "−0.3 to 0 eV": 0.31, "0 to 0.3 eV": 0.57, "0 to 1.5 eV": 0.99}, "shares_at_the_fermi_level_percent": {"Ti 3d": 82, "S 3p": 13, "the rest": 5}, "states_at_the_fermi_level_per_eV_per_atom_of_its_element": {"Ti 3d": 1.06, "S 3p": 0.086}}, "ground_state": {"method": "r²SCAN", "program": "our DFT code", "energy_above_hull_meV_per_atom": 28, "magnetic_order": "ferromagnetic"}, "notes_on_the_results": {"notes": ["Part of Ti 3d lies far down, among the s bands, which pull its lower mark down to −8.3 eV, so that isn't given as a value.", "Within 1.5 eV of the Fermi level the density of states, per eV and atom and averaged over about 0.1 eV, is highest (1.60) at +1.25 eV. It stays above half of that from +0.48 to +1.43 eV. Within 1.5 eV of the Fermi level it is lowest (0.011) at −0.90 eV.", "The remaining notes are on the crystal's structure and ground state.", "Another structure of this formula, one from Alexandria in space group C2/m, lies 27 meV per atom below the crystal."]}, "run_times": {"this_property": ["Our DFT code, r²SCAN single point with density of states (13 atoms, 6×6×6 k-mesh, 12×12×12 k-mesh for the density of states, spin-polarised): 38 s on 16 vCPUs (Intel Xeon)."]}}